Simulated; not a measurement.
{"material": "amorphous C₈₀Si₂₀ at 3.013 g/cm³", "family": "covalent amorphous films", "design": {"base": "C", "second": "Si", "second_percent": 20, "third": null, "third_percent": 0, "fourth": null, "fourth_percent": 0, "packing": 102}, "nominal_atomic_percent": {"C": 80.0, "Si": 20.0}, "method": "One cell of this glass, which learned potentials quenched from the melt and DFT then relaxed. One cell's values scatter about the glass's. Springs hindered gas molecules from forming while it was hot, and where there is Si they also hinder any O from bonding to C or H. The density is an input. So fast a quench leaves far more dangling bonds than a real film has, and the composition may really crystallise or unmix. VASP then calculated the cells in r²SCAN+rVV10 at one k-point, without spin. A learned potential proposes how the ions follow a strain or a field, and directions in which it slides are pinned. That can leave one cell's modulus a fifth too high. The moduli are Voigt's averages, an upper bound. Neighbours are counted within 0.4 Å of the sum of their covalent radii but not across four-membered rings, and their means are over the atoms other than hydrogen. The mean bond length averages each kind of bond's median, and leaves out bonds to hydrogen. The formation energy is from the elements' crystals and molecules, with no correction. The electrons' responses are plain r²SCAN's. The spectrum is of independent electrons on a finer mesh, with the empty bands raised by HSE06's shift. The index is at 633 nm, from ε∞ in a finite field, with that spectrum's dispersion.", "check_against_measurements": {"summary": "Against measurements on deposited films, at their measured densities, this method's mean error, and its root-mean-square error in a change, were: Young's modulus 15% high and 31% (9 cases, and 4 with no value); index 31% high and 76% (10 cases, and 7 with no value); dielectric constant κ 4% low and 23% (13 cases, and 1 with no value). Over amorphous materials of all sorts, they were 1% high and 2% for 50 bond lengths, and 1% high and 13% for 53 coordination numbers. The index did no better than predicting no change. No formation energy or thermal conductivity was compared.", "properties": {"Young's modulus": {"bar": "missed, with an error in a change of 31%, against a bar of 22% and 143% for predicting no change", "least_change_taken_as_resolved": "37%"}, "dielectric constant κ": {"bar": "missed, with an error in a change of 23%, against a bar of 15% and 40% for predicting no change", "least_change_taken_as_resolved": "27%"}, "mean bond length": {"bar": "missed, with an error in a change of 2.7% among films, against a bar of 2% and 22% for predicting no change", "least_change_taken_as_resolved": "4%"}, "mean coordination number": {"bar": "missed, with an error in a change of 13% (15% among films), against a bar of 10% and 69% for predicting no change", "least_change_taken_as_resolved": "17%"}}, "failed": {"refractive index": "an error in a change of 76%, against a bar of 3.5% and 18% for predicting no change"}}, "atoms_in_the_cell": {"C": 80, "Si": 20}, "density_g_per_cm3": 3.013, "youngs_modulus_gpa": 372.67, "mean_coordination": 3.66, "mean_bond_length_angstrom": 1.676, "formation_energy_ev_per_atom": 0.611, "pressure_gpa": 10.021, "bulk_modulus_gpa": 228.817, "shear_modulus_gpa": 151.67, "failures": [], "structure_from_the_learned_potential": {"cubic_cell_side_angstrom": 9.432, "positions_angstrom": {"C": [[3.031, 8.58, 2.518], [0.177, 7.611, 0.336], [9.382, 0.468, 9.277], [8.013, 8.178, 7.924], [8.708, 9.24, 7.018], [3.672, 2.162, 1.015], [9.388, 5.397, 4.448], [7.081, 2.209, 6.371], [1.392, 0.529, 3.595], [5.819, 1.508, 1.748], [4.632, 1.612, 8.163], [2.58, 3.281, 8.838], [1.025, 2.256, 1.116], [1.319, 9.409, 9.096], [3.652, 8.95, 7.334], [2.081, 4.256, 1.848], [3.742, 0.358, 8.567], [8.989, 1.098, 7.932], [0.101, 4.882, 8.199], [0.059, 6.207, 0.834], [7.991, 2.644, 5.286], [6.69, 4.714, 3.409], [6.021, 1.032, 8.353], [2.392, 0.769, 9.055], [3.554, 6.17, 4.741], [1.634, 8.706, 2.944], [3.155, 7.643, 7.615], [6.435, 8.037, 8.084], [0.562, 7.747, 2.921], [0.169, 0.977, 4.094], [9.349, 1.501, 0.906], [6.102, 6.631, 8.554], [7.091, 0.409, 4.144], [2.309, 5.853, 4.053], [0.847, 4.462, 6.997], [9.066, 5.301, 2.99], [0.614, 8.514, 6.486], [1.261, 5.739, 4.883], [8.043, 3.12, 2.148], [1.365, 5.906, 6.36], [0.751, 5.132, 9.356], [5.662, 2.632, 2.641], [7.409, 5.963, 8.96], [7.058, 6.545, 1.82], [4.032, 0.251, 2.776], [4.861, 7.811, 1.034], [9.165, 3.904, 2.376], [6.37, 7.978, 1.729], [2.018, 5.664, 2.548], [2.27, 2.052, 0.324], [4.33, 5.177, 2.331], [4.18, 2.8, 9.131], [8.507, 8.633, 0.055], [3.187, 2.967, 4.241], [1.92, 3.371, 7.329], [8.149, 1.855, 1.511], [2.39, 7.259, 8.692], [0.45, 7.139, 6.703], [6.065, 9.201, 9.079], [6.793, 3.55, 2.664], [3.258, 6.178, 1.913], [7.042, 0.999, 1.372], [1.349, 8.024, 9.224], [7.587, 5.837, 3.072], [5.02, 6.597, 0.131], [8.831, 8.165, 3.606], [3.682, 7.536, 1.954], [8.289, 5.621, 7.859], [4.695, 9.194, 0.315], [8.504, 0.089, 3.867], [4.572, 2.182, 6.728], [7.965, 6.141, 0.737], [0.931, 3.416, 1.91], [9.417, 2.071, 5.111], [5.71, 2.329, 5.943], [2.137, 4.516, 0.249], [7.12, 9.03, 0.778], [4.51, 0.893, 1.413], [8.657, 6.946, 7.373], [0.608, 6.29, 2.308]], "Si": [[3.24, 6.147, 6.559], [7.995, 6.785, 4.571], [2.255, 0.051, 6.1], [3.702, 3.404, 2.499], [5.742, 5.307, 1.251], [5.107, 7.282, 4.82], [3.28, 5.949, 0.071], [5.39, 8.591, 6.651], [5.009, 5.169, 4.018], [7.402, 2.148, 8.142], [3.034, 1.169, 4.095], [3.202, 3.057, 5.989], [7.169, 0.332, 6.015], [0.933, 1.797, 6.836], [5.277, 5.303, 7.393], [7.225, 5.382, 6.233], [5.737, 8.811, 3.301], [9.247, 3.925, 5.464], [6.466, 2.174, 4.267], [5.824, 3.758, 9.032]]}}, "structure_relaxed_by_dft": {"cubic_cell_side_angstrom": 9.432, "positions_angstrom": {"C": [[2.997, 8.585, 2.494], [0.198, 7.586, 0.309], [9.395, 0.464, 9.295], [8.016, 8.205, 7.925], [8.704, 9.287, 7.021], [3.674, 2.161, 1.007], [9.392, 5.384, 4.468], [7.08, 2.237, 6.415], [1.361, 0.539, 3.566], [5.814, 1.511, 1.732], [4.639, 1.609, 8.179], [2.596, 3.292, 8.834], [1.031, 2.254, 1.121], [1.344, 9.401, 9.131], [3.636, 8.992, 7.315], [2.07, 4.258, 1.845], [3.748, 0.362, 8.579], [9.021, 1.104, 7.95], [0.127, 4.918, 8.177], [0.058, 6.203, 0.841], [7.989, 2.627, 5.308], [6.696, 4.682, 3.524], [6.044, 1.049, 8.396], [2.401, 0.777, 9.067], [3.583, 6.065, 4.757], [1.597, 8.715, 2.918], [3.191, 7.664, 7.603], [6.436, 8.033, 8.071], [0.537, 7.734, 2.945], [0.155, 0.98, 4.111], [9.349, 1.49, 0.924], [6.113, 6.616, 8.522], [7.062, 0.392, 4.18], [2.306, 5.828, 4.041], [0.889, 4.487, 6.997], [9.051, 5.287, 3.015], [0.63, 8.546, 6.463], [1.266, 5.771, 4.874], [8.038, 3.12, 2.172], [1.373, 5.938, 6.343], [0.749, 5.125, 9.359], [5.643, 2.633, 2.631], [7.421, 5.961, 8.944], [7.052, 6.505, 1.835], [4.018, 0.25, 2.745], [4.865, 7.795, 1.043], [9.159, 3.9, 2.398], [6.375, 7.958, 1.738], [2.001, 5.656, 2.537], [2.271, 2.054, 0.326], [4.314, 5.19, 2.287], [4.192, 2.803, 9.127], [8.509, 8.619, 0.025], [3.168, 2.941, 4.214], [1.966, 3.399, 7.333], [8.15, 1.851, 1.531], [2.431, 7.262, 8.663], [0.469, 7.183, 6.673], [6.075, 9.175, 9.082], [6.773, 3.555, 2.696], [3.225, 6.193, 1.886], [7.038, 0.992, 1.368], [1.374, 8.015, 9.21], [7.574, 5.813, 3.095], [5.028, 6.576, 0.135], [8.812, 8.16, 3.65], [3.656, 7.536, 1.94], [8.316, 5.659, 7.827], [4.694, 9.182, 0.309], [8.494, 0.088, 3.909], [4.571, 2.134, 6.731], [7.968, 6.137, 0.726], [0.933, 3.41, 1.92], [9.43, 2.068, 5.153], [5.706, 2.306, 5.96], [2.133, 4.504, 0.256], [7.117, 9.01, 0.773], [4.5, 0.9, 1.412], [8.653, 6.973, 7.315], [0.585, 6.279, 2.322]], "Si": [[3.248, 6.142, 6.575], [7.938, 6.777, 4.591], [2.276, 0.09, 6.087], [3.715, 3.399, 2.498], [5.761, 5.297, 1.247], [5.022, 7.371, 4.786], [3.281, 5.921, 0.018], [5.354, 8.589, 6.656], [5.019, 5.292, 3.942], [7.437, 2.197, 8.196], [3.005, 1.157, 4.065], [3.213, 3.01, 5.949], [7.145, 0.372, 6.055], [0.964, 1.807, 6.842], [5.27, 5.266, 7.394], [7.202, 5.251, 6.176], [5.719, 8.845, 3.29], [9.265, 3.909, 5.48], [6.485, 2.185, 4.264], [5.841, 3.76, 9.049]]}}, "run_times": ["melt and quenches on learned NEPs in LAMMPS, and an anneal on PET-MAD-S 1.6, 6 runs (100 atoms): 4,231 to 4,321 s each on 4 vCPUs (AMD EPYC).", "r²SCAN+rVV10 relaxation in VASP, 6 runs (100 atoms): 210 to 855 s each on 16 vCPUs (AMD EPYC, Intel Xeon).", "r²SCAN response to a field in VASP, with no result, 3 runs: 36 to 49 s each on 16 vCPUs (AMD EPYC).", "r²SCAN+rVV10 elastic constants in VASP, 6 runs (100 atoms): 428 to 739 s each on 16 vCPUs (AMD EPYC, Intel Xeon).", "HSE06 levels in VASP, 4 runs (100 atoms): 68 to 100 s each on 16 vCPUs (AMD EPYC, Intel Xeon).", "r²SCAN optical spectrum in VASP, 4 runs (100 atoms): 202 to 297 s each on 16 vCPUs (AMD EPYC, Intel Xeon).", "r²SCAN response to a field in VASP (100 atoms): 1,445 s on 16 vCPUs (AMD EPYC).", "r²SCAN+rVV10 force constants in VASP (100 atoms): 399 s on 16 vCPUs (AMD EPYC)."]}